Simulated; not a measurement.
{"material": "Sc₃Si₅ on H-terminated diamond(111)", "family": "contacts to diamond", "design": {"semiconductor": "diamond", "face": "(111)", "contact": "Sc3Si5", "termination": "H"}, "name": "Sc₃Si₅ on H-terminated diamond(111)", "semiconductor": "diamond", "semiconductor_face": "(111)", "contact": "Sc3Si5", "contact_structure": "AlB₂ type with ordered vacancies", "contact_space_group": "P-62m", "spin": "none, so any magnetic order is left out", "terminating_element": "H", "segregated_element": null, "method": "Periodic cells of alternating semiconductor and contact, each with two interfaces and its own orientation of the contact, which takes the strain. The learned potential PET-MAD chose each cell's endings and arrangement. Our DFT code then relaxed all but the semiconductor's middle in r²SCAN (PAW, 480 eV). A barrier joins r²SCAN's Fermi level to the bulk's HSE06 band edges through the electrostatic potential in that middle, with spin–orbit coupling in the valence edge. It and the interface energy are means of the cell's two interfaces. The interface energy is against the bulk semiconductor and the strained contact, whose strain energy is the learned potential's, at the chemical potentials given, which are in the middle of any range that is left free, and against the pure element for any added atoms. That with no reservoir has each cell at the potentials that favour it least, of those that the two crystals allow. A relaxation has settled once its forces are under 0.12 eV/Å and the next step promises under 0.03 eV, or once they are under 0.35 eV/Å and two steps have gained under 0.03 eV.", "check_against_measurements": {"summary": "This method failed its comparison with measurements on such contacts. Against published hole barriers of 38 contacts on bare or terminated diamond, it was 0.62 eV off (root mean square), and 0.31 eV too high on average. The difference between two contacts or terminations was 0.66 eV off, which ties with the 0.67 eV of predicting none. Compounds and interface energies are unchecked. That comparison came before terminated faces were made to keep their order, and a rerun of most of those cases was no better. The calculated gap is 5.30 eV, against a measured 5.47 (as quoted by Baumann and Nemanich, Journal of Applied Physics 83, 2072, 1998). So these values are this method's, and aren't known to be a real contact's.", "properties": {}}, "notes": ["with one cell, the barrier is that of the arrangement found, and another search could give a different one", "the interface energy includes the added atoms' binding, against their own gas or crystal, so it can be negative", "every interface is clean and at 0 K; the search lets the outer 3 to 4 Å of each crystal mix, which for a reactive metal can take up most or all of the contact, as that may be only 11 Å thick", "the search is short and can miss the lowest arrangement, and the barriers have no image lowering or band bending", "the k-mesh is shifted to leave out the zone's centre, so states at a band's very edge aren't sampled; a negative barrier means that the Fermi level lies in the band, and its size is rough", "VASP supplied the band edges' small steps from the k-mesh to the true extrema, and the spin–orbit shift", "each face has one terminating atom for each of its outer atoms, and the search favoured arrangements that keep that layer on it under the contact"], "caution": "Some of these results are doubtful; see the notes after them.", "electron_barrier_eV": 4.78, "hole_barrier_eV": 0.51, "hse06_band_gap_eV": 5.3, "interface_energy_J_per_m2": -0.05, "interface_energy_with_no_reservoir_J_per_m2": 0.0, "values_are": "means over the cells", "cells_without_a_result": 0, "barrier_standard_error_eV": 0.14, "barrier_standard_error_is": "from the 0.14 eV by which such a contact's cells usually scatter", "chemical_potentials_against_the_elements_eV": {"C": 0.0, "Sc": -0.86, "Si": -0.51}, "cells": [{"contact_face": "(10-10)", "contact_strains_percent": [3.8, -2.8], "area_angstrom2": 49.4, "formula": "C198H18Sc16Si26", "electron_barrier_eV": 4.78, "hole_barrier_eV": 0.51, "interface_energy_J_per_m2": -0.05, "k_mesh": [4, 4, 1], "largest_force_eV_per_angstrom": 0.131, "relaxation_settled": true, "thickest_mixed_layer_angstrom": 0.0, "contact_atoms": 42, "contact_atoms_over_3.6_angstrom_from_the_semiconductors": 42, "structure_from_the_learned_potential": {"lattice_angstrom": [[7.553, 0.0, 0.0], [-3.777, 6.541, 0.0], [-2.213, 3.008, 42.049]], "species": ["Si", "Si", "Si", "Si", "Sc", "Sc", "Sc", "Sc", "Si", "Si", "Si", "H", "H", "H", "H", "H", "H", "H", "H", "H", "C", "C", "C", "C", "C", "C", "C", "C", "C", "C", "C", "C", "C", "C", "C", "C", "C", "C", "C", "C", "C", "C", "C", "C", "C", "C", "C", "C", "C", "C", "C", "C", "C", "C", "C", "C", "C", "C", "C", "C", "C", "C", "C", "C", "C", "C", "C", "C", "C", "C", "C", "C", "C", "C", "C", "C", "C", "C", "C", "C", "C", "C", "C", "C", "C", "C", "C", "C", "C", "C", "C", "C", "C", "C", "C", "C", "C", "C", "C", "C", "C", "C", "C", "C", "C", "C", "C", "C", "C", "C", "C", "C", "C", "C", "C", "C", "C", "C", "C", "C", "C", "C", "C", "C", "C", "C", "C", "C", "C", "C", "C", "C", "C", "C", "C", "C", "C", "C", "C", "C", "C", "C", "C", "C", "C", "C", "C", "C", "C", "C", "C", "C", "C", "C", "C", "C", "C", "C", "C", "C", "C", "C", "C", "C", "C", "C", "C", "C", "C", "C", "C", "C", "C", "C", "C", "C", "C", "C", "C", "C", "C", "C", "C", "C", "C", "C", "C", "C", "C", "C", "C", "C", "C", "C", "C", "C", "C", "C", "C", "C", "C", "C", "C", "C", "C", "C", "C", "C", "C", "C", "C", "C", "C", "C", "C", "C", "C", "C", "H", "H", "H", "H", "H", "H", "H", "H", "H", "Si", "Si", "Si", "Sc", "Sc", "Sc", "Sc", "Si", "Si", "Si", "Si", "Si", "Si", "Sc", "Sc", "Si", "Si", "Si", "Si", "Sc", "Sc", "Sc", "Sc", "Si", "Si", "Si", "Si", "Si", "Si", "Sc", "Sc"], "cartesian_positions_angstrom": [[4.902, 2.904, -16.78], [2.928, 6.125, -16.798], [0.865, 4.932, -16.533], [2.822, 1.701, -16.32], [0.035, 2.244, -16.281], [-1.879, 5.56, -16.278], [4.857, 0.614, -14.874], [2.898, 4.007, -14.875], [3.69, 6.566, -14.613], [5.571, 3.287, -14.516], [0.106, 4.494, -14.361], [1.252, 2.186, -11.612], [3.789, 2.188, -11.605], [-1.258, 2.188, -11.609], [0.004, 0.006, -11.604], [1.265, 6.529, -11.605], [-1.26, 6.538, -11.613], [-2.52, 4.363, -11.607], [2.511, 4.365, -11.602], [0.001, 4.356, -11.602], [1.258, 2.181, -10.509], [3.776, 2.181, -10.502], [6.294, 2.181, -10.508], [0.0, -0.0, -10.504], [1.259, 6.542, -10.503], [5.035, 4.361, -10.506], [-0.001, 4.36, -10.503], [2.518, -0.0, -10.511], [2.517, 4.359, -10.499], [3.776, 0.726, -10.022], [2.517, 2.906, -10.02], [5.035, 2.908, -10.021], [-0.0, 2.907, -10.018], [1.259, 5.088, -10.021], [1.259, 0.726, -10.024], [6.295, 0.726, -10.021], [3.778, 5.088, -10.022], [-1.26, 5.088, -10.021], [0.0, 2.908, -8.472], [3.775, 0.727, -8.477], [2.519, 2.907, -8.474], [5.037, 2.91, -8.473], [1.261, 0.73, -8.476], [1.259, 5.088, -8.474], [6.297, 0.729, -8.476], [3.777, 5.088, -8.477], [-1.258, 5.088, -8.478], [1.26, 3.633, -7.958], [-1.257, 3.636, -7.96], [0.002, 1.455, -7.959], [5.036, 1.454, -7.959], [2.519, 1.456, -7.959], [-2.517, 5.815, -7.962], [-0.001, 5.815, -7.958], [3.775, 3.635, -7.961], [2.52, 5.816, -7.959], [-2.518, 5.814, -6.419], [0.001, 1.453, -6.421], [1.259, 3.633, -6.417], [5.036, 1.451, -6.418], [-1.258, 3.635, -6.42], [2.516, 1.454, -6.422], [2.517, 5.814, -6.417], [0.0, 5.813, -6.419], [3.774, 3.635, -6.42], [-3.777, 6.543, -5.907], [0.001, 4.359, -5.906], [2.518, 0.001, -5.907], [5.036, 4.358, -5.908], [-1.257, 2.181, -5.905], [1.257, 6.54, -5.902], [2.516, 4.36, -5.905], [1.258, 2.179, -5.906], [3.776, 2.179, -5.908], [0.001, 0.002, -4.367], [0.002, 4.361, -4.364], [-1.258, 2.182, -4.362], [-1.26, 6.542, -4.367], [1.259, 2.182, -4.364], [-2.519, 4.362, -4.367], [1.259, 6.539, -4.363], [3.775, 2.18, -4.367], [2.516, 4.361, -4.366], [5.034, 2.908, -3.851], [3.775, 5.089, -3.854], [6.295, 0.727, -3.851], [0.001, 2.909, -3.85], [-1.258, 5.087, -3.852], [1.258, 0.728, -3.85], [2.517, 2.909, -3.851], [1.26, 5.086, -3.849], [3.776, 0.726, -3.848], [5.036, 2.907, -2.313], [3.777, 5.088, -2.313], [6.294, 0.727, -2.313], [0.0, 2.907, -2.313], [-1.259, 5.088, -2.313], [1.259, 0.727, -2.313], [2.518, 2.907, -2.313], [1.259, 5.088, -2.313], [3.777, 0.727, -2.313], [-1.259, 3.634, -1.799], [-2.518, 5.814, -1.799], [0.0, 1.454, -1.799], [1.259, 3.634, -1.799], [0.0, 5.814, -1.799], [2.518, 1.454, -1.799], [3.777, 3.634, -1.799], [2.518, 5.814, -1.799], [5.036, 1.454, -1.799], [-1.259, 3.634, -0.257], [-2.518, 5.814, -0.257], [0.0, 1.454, -0.257], [1.259, 3.634, -0.257], [0.0, 5.814, -0.257], [2.518, 1.454, -0.257], [3.777, 3.634, -0.257], [2.518, 5.814, -0.257], [5.036, 1.454, -0.257], [0.0, 4.361, 0.257], [-1.259, 6.541, 0.257], [1.259, 2.18, 0.257], [2.518, 4.361, 0.257], [1.259, 6.541, 0.257], [3.777, 2.18, 0.257], [5.036, 4.361, 0.257], [0.0, 0.0, 0.257], [-1.259, 2.18, 0.257], [0.0, 4.361, 1.799], [-1.259, 6.541, 1.799], [1.259, 2.18, 1.799], [2.518, 4.361, 1.799], [1.259, 6.541, 1.799], [3.777, 2.18, 1.799], [5.036, 4.361, 1.799], [0.0, 0.0, 1.799], [-1.259, 2.18, 1.799], [1.259, 5.088, 2.313], [3.777, 0.727, 2.313], [2.518, 2.907, 2.313], [3.777, 5.088, 2.313], [6.294, 0.727, 2.313], [5.036, 2.907, 2.313], [-1.259, 5.088, 2.313], [1.259, 0.727, 2.313], [0.0, 2.907, 2.313], [1.257, 5.086, 3.85], [3.779, 0.726, 3.848], [2.519, 2.907, 3.852], [3.778, 5.085, 3.849], [6.294, 0.726, 3.849], [5.036, 2.908, 3.849], [-1.26, 5.086, 3.85], [1.259, 0.726, 3.852], [0.0, 2.904, 3.854], [-1.258, 3.632, 4.361], [2.519, 5.812, 4.361], [-0.002, 5.814, 4.365], [3.779, 3.632, 4.362], [-2.518, 5.813, 4.362], [1.259, 3.631, 4.364], [0.0, 1.451, 4.365], [2.519, 1.453, 4.365], [5.036, 1.455, 4.364], [2.516, 5.815, 5.902], [3.776, 3.636, 5.902], [2.521, 1.452, 5.905], [-2.518, 5.814, 5.903], [-1.262, 3.635, 5.903], [1.26, 3.637, 5.903], [-0.004, 5.813, 5.902], [-0.002, 1.453, 5.904], [5.035, 1.456, 5.9], [7.552, 0.0, 6.415], [6.294, 2.181, 6.413], [2.517, -0.0, 6.417], [1.259, 2.18, 6.413], [5.031, 0.002, 6.413], [2.518, 4.361, 6.415], [-0.001, 4.36, 6.414], [-2.519, 4.361, 6.415], [3.778, 2.182, 6.416], [3.775, 6.54, 7.954], [1.257, 2.178, 7.957], [6.295, 2.181, 7.953], [-0.002, 4.36, 7.955], [2.519, 4.358, 7.954], [1.256, 6.539, 7.953], [3.775, 2.181, 7.954], [-1.261, 6.542, 7.954], [5.035, 4.36, 7.952], [3.777, 5.086, 8.466], [6.291, 0.727, 8.466], [3.775, 0.728, 8.469], [-0.001, 2.908, 8.465], [1.258, 0.724, 8.468], [2.517, 2.905, 8.467], [1.258, 5.084, 8.468], [5.034, 2.906, 8.466], [-1.261, 5.088, 8.466], [3.776, 5.09, 10.011], [6.291, 0.728, 10.012], [3.775, 0.73, 10.013], [1.258, 5.09, 10.012], [0.0, 2.909, 10.012], [5.037, 2.91, 10.013], [1.259, 0.729, 10.013], [2.519, 2.909, 10.012], [-1.257, 5.092, 10.012], [2.517, 5.815, 10.492], [-0.002, 1.455, 10.492], [-2.518, 5.815, 10.491], [1.26, 3.635, 10.494], [5.034, 1.456, 10.497], [3.777, 3.636, 10.497], [0.0, 5.818, 10.496], [-1.258, 3.638, 10.493], [2.516, 1.457, 10.498], [2.521, 5.814, 11.591], [-0.002, 1.459, 11.596], [-2.518, 5.813, 11.594], [1.263, 3.631, 11.595], [5.038, 1.454, 11.599], [3.774, 3.638, 11.6], [0.002, 5.826, 11.597], [-1.254, 3.636, 11.595], [2.507, 1.459, 11.598], [2.615, 5.866, 14.365], [0.533, 4.662, 14.517], [2.425, 1.399, 14.614], [-2.142, 5.385, 14.868], [-0.182, 1.991, 14.87], [4.413, 0.394, 16.275], [2.551, 3.619, 16.278], [5.335, 3.078, 16.308], [3.378, 6.309, 16.532], [1.668, 0.959, 16.799], [-0.138, 4.277, 16.778], [4.065, 2.344, 18.237], [1.975, 5.498, 18.271], [-2.344, 5.142, 18.29], [-0.493, 1.937, 18.289], [-0.15, 4.273, 19.696], [1.744, 1.006, 19.676], [5.303, 3.059, 20.143], [3.42, 6.332, 20.077], [4.413, 0.384, 20.224], [2.54, 3.628, 20.224], [-2.185, 5.274, 21.819], [-0.299, 2.008, 21.817], [0.586, 4.696, 21.918], [2.481, 1.429, 21.964], [2.674, 5.901, 22.308], [4.605, 2.654, 22.444], [-0.681, 3.966, 23.805], [1.035, 0.598, 23.772], [4.265, 0.234, 23.757], [2.338, 3.572, 23.756]]}, "structure_relaxed_in_r2scan": {"lattice_angstrom": [[7.553, 0.0, 0.0], [-3.777, 6.541, 0.0], [-2.198, 3.018, 42.187]], "species": ["Si", "Si", "Si", "Si", "Sc", "Sc", "Sc", "Sc", "Si", "Si", "Si", "H", "H", "H", "H", "H", "H", "H", "H", "H", "C", "C", "C", "C", "C", "C", "C", "C", "C", "C", "C", "C", "C", "C", "C", "C", "C", "C", "C", "C", "C", "C", "C", "C", "C", "C", "C", "C", "C", "C", "C", "C", "C", "C", "C", "C", "C", "C", "C", "C", "C", "C", "C", "C", "C", "C", "C", "C", "C", "C", "C", "C", "C", "C", "C", "C", "C", "C", "C", "C", "C", "C", "C", "C", "C", "C", "C", "C", "C", "C", "C", "C", "C", "C", "C", "C", "C", "C", "C", "C", "C", "C", "C", "C", "C", "C", "C", "C", "C", "C", "C", "C", "C", "C", "C", "C", "C", "C", "C", "C", "C", "C", "C", "C", "C", "C", "C", "C", "C", "C", "C", "C", "C", "C", "C", "C", "C", "C", "C", "C", "C", "C", "C", "C", "C", "C", "C", "C", "C", "C", "C", "C", "C", "C", "C", "C", "C", "C", "C", "C", "C", "C", "C", "C", "C", "C", "C", "C", "C", "C", "C", "C", "C", "C", "C", "C", "C", "C", "C", "C", "C", "C", "C", "C", "C", "C", "C", "C", "C", "C", "C", "C", "C", "C", "C", "C", "C", "C", "C", "C", "C", "C", "C", "C", "C", "C", "C", "C", "C", "C", "C", "C", "C", "C", "C", "C", "C", "C", "H", "H", "H", "H", "H", "H", "H", "H", "H", "Si", "Si", "Si", "Sc", "Sc", "Sc", "Sc", "Si", "Si", "Si", "Si", "Si", "Si", "Sc", "Sc", "Si", "Si", "Si", "Si", "Sc", "Sc", "Sc", "Sc", "Si", "Si", "Si", "Si", "Si", "Si", "Sc", "Sc"], "cartesian_positions_angstrom": [[4.886, 2.913, -16.848], [2.951, 6.152, -16.846], [0.908, 4.932, -16.554], [2.822, 1.696, -16.321], [0.045, 2.267, -16.294], [-1.858, 5.551, -16.299], [4.874, 0.628, -14.924], [2.92, 4.024, -14.917], [3.69, 6.552, -14.652], [5.556, 3.29, -14.56], [0.1, 4.486, -14.406], [1.254, 2.18, -11.618], [3.778, 2.182, -11.613], [-1.257, 2.182, -11.614], [-0.0, -0.001, -11.614], [1.262, 6.536, -11.613], [-1.262, 6.537, -11.615], [-2.518, 4.364, -11.614], [2.513, 4.367, -11.62], [-0.0, 4.361, -11.612], [1.258, 2.181, -10.514], [3.776, 2.181, -10.509], [6.294, 2.181, -10.511], [-0.0, -0.001, -10.512], [1.26, 6.542, -10.508], [5.034, 4.362, -10.511], [-0.001, 4.361, -10.51], [2.516, -0.001, -10.512], [2.517, 4.362, -10.514], [3.775, 0.726, -10.026], [2.516, 2.909, -10.028], [5.035, 2.908, -10.025], [-0.0, 2.908, -10.024], [1.258, 5.087, -10.025], [1.257, 0.728, -10.026], [6.296, 0.728, -10.025], [3.775, 5.088, -10.024], [-1.26, 5.087, -10.023], [0.001, 2.908, -8.477], [3.778, 0.728, -8.476], [2.516, 2.906, -8.478], [5.034, 2.908, -8.476], [1.257, 0.728, -8.478], [1.258, 5.089, -8.477], [6.293, 0.726, -8.476], [3.778, 5.087, -8.475], [-1.26, 5.088, -8.475], [1.259, 3.636, -7.964], [-1.259, 3.634, -7.963], [-0.002, 1.454, -7.965], [5.036, 1.455, -7.964], [2.517, 1.452, -7.966], [-2.518, 5.816, -7.963], [-0.001, 5.816, -7.965], [3.774, 3.633, -7.966], [2.518, 5.813, -7.965], [-2.518, 5.815, -6.422], [0.0, 1.452, -6.423], [1.258, 3.634, -6.422], [5.034, 1.454, -6.422], [-1.261, 3.635, -6.421], [2.517, 1.452, -6.423], [2.518, 5.815, -6.423], [-0.002, 5.816, -6.422], [3.777, 3.634, -6.423], [-3.776, 6.541, -5.906], [-0.0, 4.362, -5.91], [2.517, -0.0, -5.907], [5.034, 4.362, -5.906], [-1.259, 2.18, -5.911], [1.258, 6.541, -5.909], [2.518, 4.361, -5.909], [1.259, 2.18, -5.91], [3.775, 2.18, -5.91], [-0.001, 0.0, -4.365], [0.0, 4.359, -4.369], [-1.258, 2.18, -4.37], [-1.259, 6.542, -4.366], [1.259, 2.182, -4.369], [-2.517, 4.361, -4.365], [1.258, 6.543, -4.368], [3.776, 2.182, -4.368], [2.516, 4.36, -4.368], [5.036, 2.906, -3.855], [3.775, 5.087, -3.854], [6.294, 0.728, -3.854], [-0.0, 2.906, -3.854], [-1.257, 5.088, -3.854], [1.259, 0.728, -3.855], [2.518, 2.907, -3.854], [1.258, 5.089, -3.855], [3.776, 0.728, -3.854], [5.036, 2.907, -2.313], [3.777, 5.088, -2.313], [6.294, 0.727, -2.313], [0.0, 2.907, -2.313], [-1.259, 5.088, -2.313], [1.259, 0.727, -2.313], [2.518, 2.907, -2.313], [1.259, 5.088, -2.313], [3.777, 0.727, -2.313], [-1.259, 3.634, -1.799], [-2.518, 5.814, -1.799], [0.0, 1.454, -1.799], [1.259, 3.634, -1.799], [0.0, 5.814, -1.799], [2.518, 1.454, -1.799], [3.777, 3.634, -1.799], [2.518, 5.814, -1.799], [5.036, 1.454, -1.799], [-1.259, 3.634, -0.257], [-2.518, 5.814, -0.257], [0.0, 1.454, -0.257], [1.259, 3.634, -0.257], [0.0, 5.814, -0.257], [2.518, 1.454, -0.257], [3.777, 3.634, -0.257], [2.518, 5.814, -0.257], [5.036, 1.454, -0.257], [0.0, 4.361, 0.257], [-1.259, 6.541, 0.257], [1.259, 2.18, 0.257], [2.518, 4.361, 0.257], [1.259, 6.541, 0.257], [3.777, 2.18, 0.257], [5.036, 4.361, 0.257], [0.0, 0.0, 0.257], [-1.259, 2.18, 0.257], [0.0, 4.361, 1.799], [-1.259, 6.541, 1.799], [1.259, 2.18, 1.799], [2.518, 4.361, 1.799], [1.259, 6.541, 1.799], [3.777, 2.18, 1.799], [5.036, 4.361, 1.799], [0.0, 0.0, 1.799], [-1.259, 2.18, 1.799], [1.259, 5.088, 2.313], [3.777, 0.727, 2.313], [2.518, 2.907, 2.313], [3.777, 5.088, 2.313], [6.294, 0.727, 2.313], [5.036, 2.907, 2.313], [-1.259, 5.088, 2.313], [1.259, 0.727, 2.313], [0.0, 2.907, 2.313], [1.259, 5.088, 3.854], [3.775, 0.725, 3.854], [2.517, 2.906, 3.854], [3.777, 5.087, 3.854], [6.293, 0.727, 3.855], [5.035, 2.907, 3.854], [-1.26, 5.086, 3.854], [1.26, 0.728, 3.854], [0.0, 2.907, 3.854], [-1.259, 3.633, 4.368], [2.518, 5.814, 4.368], [-0.001, 5.813, 4.368], [3.776, 3.633, 4.369], [-2.517, 5.815, 4.369], [1.259, 3.634, 4.369], [0.0, 1.453, 4.368], [2.518, 1.453, 4.37], [5.034, 1.453, 4.368], [2.518, 5.814, 5.908], [3.777, 3.633, 5.911], [2.518, 1.455, 5.911], [-2.518, 5.815, 5.91], [-1.258, 3.634, 5.909], [1.258, 3.634, 5.91], [0.001, 5.814, 5.91], [-0.001, 1.452, 5.91], [5.037, 1.453, 5.91], [7.552, -0.002, 6.425], [6.295, 2.181, 6.425], [2.518, 0.001, 6.424], [1.258, 2.18, 6.423], [5.037, -0.001, 6.423], [2.518, 4.362, 6.423], [-0.001, 4.36, 6.424], [-2.517, 4.36, 6.422], [3.778, 2.18, 6.423], [3.777, 6.54, 7.967], [1.262, 2.179, 7.964], [6.296, 2.181, 7.967], [0.0, 4.359, 7.966], [2.518, 4.362, 7.965], [1.259, 6.542, 7.965], [3.777, 2.18, 7.965], [-1.258, 6.543, 7.966], [5.037, 4.361, 7.964], [3.779, 5.086, 8.478], [6.295, 0.727, 8.477], [3.778, 0.727, 8.479], [0.003, 2.905, 8.479], [1.258, 0.726, 8.477], [2.519, 2.909, 8.477], [1.258, 5.088, 8.477], [5.036, 2.908, 8.477], [-1.258, 5.089, 8.475], [3.776, 5.087, 10.026], [6.294, 0.726, 10.026], [3.776, 0.727, 10.026], [1.262, 5.087, 10.024], [0.002, 2.907, 10.028], [5.037, 2.906, 10.027], [1.26, 0.726, 10.026], [2.519, 2.906, 10.024], [-1.257, 5.088, 10.024], [2.518, 5.814, 10.513], [-0.0, 1.453, 10.511], [-2.517, 5.813, 10.51], [1.261, 3.634, 10.513], [5.035, 1.452, 10.514], [3.777, 3.633, 10.514], [0.003, 5.814, 10.511], [-1.258, 3.635, 10.511], [2.517, 1.454, 10.514], [2.519, 5.815, 11.615], [0.003, 1.449, 11.617], [-2.52, 5.816, 11.616], [1.262, 3.635, 11.615], [5.032, 1.447, 11.618], [3.772, 3.634, 11.617], [0.005, 5.815, 11.613], [-1.254, 3.636, 11.616], [2.517, 1.453, 11.616], [2.613, 5.87, 14.43], [0.521, 4.673, 14.581], [2.434, 1.381, 14.672], [-2.115, 5.4, 14.94], [-0.156, 2.007, 14.941], [4.443, 0.39, 16.32], [2.56, 3.644, 16.318], [5.346, 3.072, 16.341], [3.434, 6.314, 16.574], [1.7, 0.992, 16.868], [-0.148, 4.284, 16.872], [4.048, 2.351, 18.288], [2.055, 5.556, 18.345], [-2.393, 5.123, 18.364], [-0.523, 1.892, 18.36], [-0.154, 4.277, 19.774], [1.703, 0.986, 19.82], [5.319, 3.054, 20.176], [3.419, 6.318, 20.187], [4.426, 0.404, 20.316], [2.551, 3.623, 20.318], [-2.17, 5.271, 21.892], [-0.294, 2.027, 21.885], [0.604, 4.697, 22.01], [2.465, 1.401, 22.044], [2.682, 5.918, 22.43], [4.53, 2.611, 22.38], [-0.654, 3.999, 23.913], [1.088, 0.638, 23.872], [4.226, 0.224, 23.84], [2.304, 3.528, 23.846]]}}], "notes_on_the_results": {"notes": ["at hole barriers under 0.59 eV the Fermi level is inside r²SCAN's own valence band, whose holes may hold the barrier up", "the search could add or remove atoms at the chemical potentials given, as if from a reservoir, and the interface energy includes what that gained; had the two crystals been their only source, with pure elements left over, the same cells would give 0.00 J/m², or less if those elements reacted in turn"]}, "run_times": ["structure search with the learned potential PET-MAD, 2 runs (181 to 258 atoms): 1,742 to 1,743 s each on 16 vCPUs (AMD EPYC, Intel Xeon).", "r²SCAN relaxation in our DFT code (258 atoms): 264 s on 16 vCPUs (AMD EPYC).", "r²SCAN single point in our DFT code (258 atoms): 919 s on 16 vCPUs (AMD EPYC)."]}